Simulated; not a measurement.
{"material": "amorphous ZrO₂ on monolayer MoTe₂", "family": "amorphous insulators on monolayer channels", "design": {"channel": "MoTe2", "host": "Zr", "guest": "Zr", "share": 0.4, "nitrogen": 0}, "what": "one periodic stack of amorphous ZrO₂ and monolayer MoTe₂, with two interfaces", "formula": "Mo12Zr45H8O94Te24", "method": "A stack is periodic, with one perfect trigonal prismatic sheet of 12 formula units between the two faces of a film of the insulator. The film was melted and quenched alone by the learned potential PET-MAD, with every mass set to 25 u, and four hydrogens on each face, which extra anions balance (two H₂O in an oxide). Restraints kept it within 21 Å, the anions apart, and each hydrogen on an anion near its face. That potential, with D3's dispersion, laid the sheet on the film and set the stack's height. Then r²SCAN+rVV10 relaxed its atoms for up to about eight steps at Γ, and r²SCAN at one other k-point lined up the sheet and the film's middle by the potentials at their atoms. The insulator's edges are medians over 6 cells of the glass alone, which PET-MAD quenched and r²SCAN relaxed. They are from PBE0 with 1/ε∞ of exact exchange, in one snapshot of PET-MAD's zero-point and 300 K vibrations. The sheet is cut from the 2H crystal, as r²SCAN+rVV10 relaxes that. Its edges are the free sheet's in HSE06, each moved as spin–orbit coupling moves r²SCAN's. The code is our DFT code, but for the crystal, the spin–orbit shifts and the glass's ε∞, which are VASP's.", "check_against_measurements": {"summary": "This method failed its check, against 20 barriers for holes by photoemission on MoS₂ and WS₂ of one or more layers. A change of insulator was 1.31 eV off (root mean square), where 0.5 was allowed and predicting no change gives 1.28. The values were 1.0 eV off, and the worst, one each of TiO₂ and ZnO, 2.5 eV. Three changes of channel on silica were 0.95 eV off, against 0.57. Six conduction edges by internal photoemission were from 0.4 eV too low to 1.4 eV too high. These figures are from before hydrogen was tethered to the anions in the melt. The channel's gap, which the barrier for electrons subtracts, is unchecked, as are the density, the permittivity and the bonds.", "properties": {}}, "caveats": ["The barriers rest on the dipoles of the film's faces, which the potential and the assumed amount of hydrogen set, and the standard errors leave that out. The potential feels no long-range field, and nothing keeps a film unpolarised. So a stack's barriers are for the film's middle, between faces whose own can differ by 2 eV. An insulator that is grown on a sheet may meet it quite differently, and its screening of the sheet's gap isn't included.", "A stack has a gap if r²SCAN gives it over 0.3 eV at its one k-point. The others are averaged in, and the mean is unsound if they are the majority.", "By our own rule, a cell is partly crystallised if its cations' strongest Bragg peak is over half a perfect crystal's. Glassy ones have 0.15 to 0.4 of it, and some lie between.", "The hybrid's gaps of these glasses can miss those of real films by about 2 eV either way. Silica's is 9.9 eV against a measured 8.9 (Afanas'ev and Stesmans, 2000).", "The quick quench leaves defects in some films, such as molecules of water, or silicon with under four anions."], "this_stack": {"electron_barrier_ev": 1.391, "hole_barrier_ev": 2.683, "r2scan_gap_at_one_k_point_ev": 1.504}, "mean_of_all_stacks": {"electron_barrier_ev": 1.382, "hole_barrier_ev": 2.693, "percent_with_a_gap": 100.0}, "partly_crystallised": false, "strongest_bragg_peak_of_the_cations": 0.252, "closest_pair_across_without_hydrogen": {"atoms": "Te–O", "angstrom": 2.91}, "hydrogens_on_no_anion": 0, "oxygens_with_two_or_more_hydrogens": 0, "quench_ps": 13.8, "structure_from_learned_potential": {"lattice_angstrom": [[12.271, 0.0, 0.0], [-6.135, 10.627, 0.0], [0.0, 0.0, 24.218]], "sites_fractional": [["Mo", 0.174, 0.6592, 0.0758], ["Te", 0.84, 0.3267, 0.0003], ["Te", 0.8407, 0.3244, 0.1481], ["Mo", 0.3405, 0.9926, 0.0767], ["Te", 0.005, 0.6565, 0.0026], ["Te", 0.0079, 0.6619, 0.1483], ["Mo", 0.175, 0.1596, 0.0749], ["Te", 0.8398, 0.8238, 0.9989], ["Te", 0.8397, 0.8275, 0.1477], ["Mo", 0.3403, 0.4929, 0.0749], ["Te", 0.0112, 0.1613, 0.9993], ["Te", 0.0062, 0.1589, 0.1475], ["Mo", 0.5067, 0.8261, 0.0746], ["Te", 0.175, 0.4945, 0.0002], ["Te", 0.1727, 0.4913, 0.1491], ["Mo", 0.508, 0.3268, 0.0753], ["Te", 0.1759, 0.9916, 0.0018], ["Te", 0.1726, 0.9927, 0.1496], ["Mo", 0.6731, 0.6594, 0.0742], ["Te", 0.3426, 0.3267, 0.001], ["Te", 0.3408, 0.3265, 0.1489], ["Mo", 0.8408, 0.993, 0.0726], ["Te", 0.5054, 0.659, 0.0002], ["Te", 0.507, 0.66, 0.1487], ["Mo", 0.6736, 0.159, 0.074], ["Te", 0.338, 0.826, 0.0023], ["Te", 0.3409, 0.8252, 0.1501], ["Mo", 0.8387, 0.4918, 0.0758], ["Te", 0.5052, 0.1582, 0.0011], ["Te", 0.5091, 0.1605, 0.1495], ["Mo", 0.0068, 0.827, 0.0747], ["Te", 0.6738, 0.4922, 0.0005], ["Te", 0.6733, 0.4942, 0.1494], ["Mo", 0.008, 0.3266, 0.0737], ["Te", 0.6718, 0.9917, 0.999], ["Te", 0.6752, 0.9931, 0.1475], ["Zr", 0.6081, 0.1314, 0.6737], ["Zr", 0.157, 0.2408, 0.7229], ["Zr", 0.198, 0.0799, 0.6298], ["O", 0.4144, 0.7665, 0.3402], ["O", 0.6825, 0.0067, 0.3984], ["O", 0.1575, 0.0936, 0.3289], ["O", 0.5535, 0.504, 0.864], ["O", 0.749, 0.7833, 0.6806], ["O", 0.2263, 0.4954, 0.3691], ["Zr", 0.8551, 0.1522, 0.428], ["Zr", 0.6909, 0.9837, 0.5396], ["O", 0.7892, 0.5114, 0.3532], ["O", 0.2848, 0.5973, 0.656], ["O", 0.8808, 0.9231, 0.596], ["Zr", 0.9784, 0.9788, 0.5205], ["Zr", 0.1056, 0.8334, 0.4626], ["O", 0.7928, 0.289, 0.6726], ["O", 0.8363, 0.4974, 0.7305], ["O", 0.9289, 0.6824, 0.4343], ["O", 0.3708, 0.1654, 0.5796], ["O", 0.6408, 0.8864, 0.6128], ["O", 0.2682, 0.7413, 0.5806], ["O", 0.435, 0.2883, 0.3383], ["O", 0.6333, 0.3869, 0.5695], ["Zr", 0.5415, 0.8222, 0.8302], ["Zr", 0.4788, 0.353, 0.619], ["O", 0.6781, 0.5677, 0.4537], ["O", 0.4384, 0.4844, 0.6486], ["Zr", 0.2661, 0.2141, 0.5059], ["O", 0.2533, 0.3563, 0.8789], ["Zr", 0.0059, 0.9487, 0.3628], ["O", 0.0514, 0.2113, 0.7897], ["O", 0.4655, 0.8995, 0.441], ["O", 0.9192, 0.0995, 0.8651], ["Zr", 0.2089, 0.6487, 0.3588], ["O", 0.2562, 0.9397, 0.7964], ["O", 0.4432, 0.6272, 0.8026], ["O", 0.1001, 0.0576, 0.6977], ["Zr", 0.0957, 0.7267, 0.604], ["Zr", 0.4467, 0.2523, 0.749], ["O", 0.4858, 0.893, 0.5457], ["O", 0.1054, 0.7399, 0.8865], ["O", 0.147, 0.7094, 0.2972], ["Zr", 0.3968, 0.0019, 0.5661], ["O", 0.4546, 0.0922, 0.7248], ["O", 0.9571, 0.3428, 0.4491], ["O", 0.8791, 0.5114, 0.2486], ["Zr", 0.0347, 0.6308, 0.7263], ["Zr", 0.8344, 0.4058, 0.4026], ["O", 0.5022, 0.4391, 0.7521], ["O", 0.8185, 0.5353, 0.8567], ["O", 0.5906, 0.2857, 0.7993], ["O", 0.4345, 0.4604, 0.4617], ["O", 0.2731, 0.8921, 0.5047], ["Zr", 0.669, 0.2699, 0.5247], ["O", 0.9746, 0.8048, 0.5366], ["O", 0.1483, 0.3252, 0.6539], ["O", 0.6951, 0.044, 0.7074], ["Zr", 0.0067, 0.4592, 0.5173], ["Zr", 0.9415, 0.2819, 0.6319], ["Zr", 0.5522, 0.6386, 0.505], ["O", 0.3656, 0.2186, 0.4365], ["O", 0.7136, 0.6654, 0.7725], ["O", 0.6797, 0.9903, 0.8157], ["Zr", 0.4428, 0.7756, 0.6234], ["O", 0.3308, 0.235, 0.6774], ["O", 0.1165, 0.1249, 0.5693], ["O", 0.7177, 0.1392, 0.4895], ["O", 0.1549, 0.9228, 0.3882], ["O", 0.191, 0.7694, 0.6863], ["O", 0.3456, 0.3623, 0.5625], ["O", 0.7061, 0.6644, 0.5472], ["O", 0.9162, 0.7712, 0.3255], ["Zr", 0.2723, 0.4627, 0.6038], ["O", 0.4397, 0.0615, 0.363], ["O", 0.8691, 0.5982, 0.5886], ["Zr", 0.8004, 0.9821, 0.6657], ["O", 0.4962, 0.1151, 0.4972], ["O", 0.939, 0.1712, 0.6976], ["O", 0.4025, 0.8081, 0.7677], ["O", 0.8666, 0.0488, 0.4932], ["O", 0.1376, 0.0364, 0.8745], ["Zr", 0.7696, 0.3892, 0.7985], ["Zr", 0.5283, 0.3953, 0.4116], ["O", 0.0211, 0.7638, 0.77], ["O", 0.053, 0.6446, 0.5234], ["Zr", 0.7169, 0.6627, 0.8554], ["O", 0.7622, 0.229, 0.3812], ["O", 0.5835, 0.3036, 0.6749], ["O", 0.8604, 0.9615, 0.7478], ["O", 0.9491, 0.9019, 0.4392], ["Zr", 0.3919, 0.4429, 0.8216], ["O", 0.1429, 0.5853, 0.7676], ["Zr", 0.0987, 0.871, 0.8406], ["O", 0.002, 0.5509, 0.6487], ["Zr", 0.8238, 0.7367, 0.6156], ["O", 0.8359, 0.2759, 0.8], ["O", 0.9603, 0.7617, 0.6695], ["O", 0.0082, 0.5286, 0.3651], ["O", 0.8492, 0.3534, 0.5736], ["O", 0.6814, 0.5511, 0.654], ["O", 0.7019, 0.7903, 0.3751], ["O", 0.4413, 0.938, 0.6508], ["O", 0.2904, 0.2381, 0.7923], ["O", 0.583, 0.5296, 0.3554], ["O", 0.9038, 0.8178, 0.8356], ["O", 0.499, 0.7119, 0.6947], ["Zr", 0.7843, 0.4472, 0.6438], ["O", 0.2097, 0.9289, 0.6086], ["Zr", 0.8445, 0.1162, 0.7832], ["Zr", 0.9621, 0.628, 0.3109], ["O", 0.6504, 0.7722, 0.8736], ["O", 0.1731, 0.2819, 0.4659], ["Zr", 0.835, 0.6146, 0.5055], ["O", 0.4242, 0.6645, 0.4469], ["O", 0.6411, 0.8248, 0.4883], ["O", 0.9572, 0.1018, 0.3718], ["O", 0.8306, 0.114, 0.5987], ["O", 0.4325, 0.6378, 0.5626], ["O", 0.8303, 0.447, 0.4857], ["O", 0.2039, 0.7329, 0.4275], ["Zr", 0.5641, 0.0868, 0.4212], ["Zr", 0.3102, 0.6091, 0.7408], ["O", 0.5964, 0.1349, 0.5909], ["O", 0.4375, 0.8426, 0.8868], ["Zr", 0.3254, 0.7542, 0.4943], ["Zr", 0.5647, 0.8209, 0.4027], ["Zr", 0.3326, 0.9032, 0.7323], ["O", 0.6302, 0.3078, 0.4352], ["O", 0.2043, 0.5458, 0.4937], ["Zr", 0.1245, 0.1846, 0.858], ["Zr", 0.884, 0.811, 0.747], ["O", 0.2699, 0.4314, 0.753], ["Zr", 0.5789, 0.6023, 0.7043], ["Zr", 0.2689, 0.464, 0.4422], ["O", 0.1572, 0.024, 0.4891], ["Zr", 0.7524, 0.6609, 0.3792], ["O", 0.0817, 0.3975, 0.5746], ["Zr", 0.3061, 0.1055, 0.37], ["H", 0.4547, 0.3388, 0.3056], ["H", 0.0312, 0.1698, 0.3546], ["H", 0.4257, 0.8392, 0.3199], ["H", 0.7934, 0.4472, 0.2553], ["H", 0.8596, 0.028, 0.8863], ["H", 0.1547, 0.7002, 0.8797], ["H", 0.3912, 0.8839, 0.8769], ["H", 0.9046, 0.5842, 0.8698]]}, "structure_after_r2scan": {"lattice_angstrom": [[12.271, 0.0, 0.0], [-6.135, 10.627, 0.0], [0.0, 0.0, 24.218]], "sites_fractional": [["Mo", 0.1667, 0.5796, 0.0713], ["Te", 0.8275, 0.2489, 0.9962], ["Te", 0.827, 0.2483, 0.1474], ["Mo", 0.3239, 0.9091, 0.0712], ["Te", 0.9942, 0.5774, 0.9988], ["Te", 0.9983, 0.5826, 0.1419], ["Mo", 0.1675, 0.0814, 0.0712], ["Te", 0.8263, 0.7452, 0.9931], ["Te", 0.8271, 0.7473, 0.1434], ["Mo", 0.3219, 0.4078, 0.0707], ["Te", 0.9996, 0.0864, 0.9992], ["Te", 0.9933, 0.079, 0.1425], ["Mo", 0.4947, 0.7522, 0.0699], ["Te", 0.1592, 0.4134, 0.9961], ["Te", 0.1613, 0.4135, 0.147], ["Mo", 0.4934, 0.2501, 0.0711], ["Te", 0.1639, 0.916, 0.996], ["Te", 0.1595, 0.912, 0.1458], ["Mo", 0.6632, 0.58, 0.0691], ["Te", 0.329, 0.2473, 0.9953], ["Te", 0.328, 0.2471, 0.1466], ["Mo", 0.8236, 0.9099, 0.0683], ["Te", 0.4904, 0.5793, 0.9973], ["Te", 0.4942, 0.5808, 0.1423], ["Mo", 0.6658, 0.0819, 0.0713], ["Te", 0.3248, 0.7449, 0.996], ["Te", 0.3295, 0.7473, 0.1464], ["Mo", 0.8233, 0.4098, 0.0717], ["Te", 0.4944, 0.0803, 0.9984], ["Te", 0.494, 0.0799, 0.1439], ["Mo", 0.9944, 0.7511, 0.069], ["Te", 0.6603, 0.4114, 0.9955], ["Te", 0.659, 0.4148, 0.1453], ["Mo", 0.9934, 0.2531, 0.0719], ["Te", 0.6607, 0.9171, 0.9949], ["Te", 0.6629, 0.9137, 0.1449], ["Zr", 0.6135, 0.1509, 0.675], ["Zr", 0.1643, 0.2545, 0.7283], ["Zr", 0.2001, 0.098, 0.6308], ["O", 0.4172, 0.7808, 0.3415], ["O", 0.6854, 0.0252, 0.4001], ["O", 0.1599, 0.1143, 0.3303], ["O", 0.5581, 0.5214, 0.8624], ["O", 0.7568, 0.8047, 0.6803], ["O", 0.2289, 0.5148, 0.3707], ["Zr", 0.8585, 0.1715, 0.4295], ["Zr", 0.6942, 0.001, 0.541], ["O", 0.795, 0.532, 0.3546], ["O", 0.2892, 0.6142, 0.6583], ["O", 0.8839, 0.9424, 0.5958], ["Zr", 0.9807, 0.9964, 0.5205], ["Zr", 0.1101, 0.8521, 0.4632], ["O", 0.7977, 0.3092, 0.6745], ["O", 0.843, 0.5191, 0.7321], ["O", 0.9359, 0.7003, 0.4354], ["O", 0.3715, 0.1835, 0.5777], ["O", 0.6441, 0.9048, 0.6145], ["O", 0.2739, 0.7608, 0.5825], ["O", 0.4402, 0.3062, 0.3386], ["O", 0.6355, 0.4062, 0.5684], ["Zr", 0.5419, 0.8412, 0.8317], ["Zr", 0.4804, 0.3686, 0.6174], ["O", 0.6819, 0.5847, 0.4542], ["O", 0.4469, 0.5029, 0.6479], ["Zr", 0.2692, 0.2304, 0.5065], ["O", 0.2529, 0.3631, 0.8784], ["Zr", 0.0082, 0.9687, 0.3638], ["O", 0.0526, 0.2116, 0.7952], ["O", 0.4667, 0.9174, 0.4425], ["O", 0.9054, 0.1277, 0.8714], ["Zr", 0.2115, 0.6678, 0.3586], ["O", 0.2609, 0.9545, 0.8003], ["O", 0.4361, 0.6413, 0.8068], ["O", 0.1018, 0.0719, 0.6991], ["Zr", 0.102, 0.7472, 0.6055], ["Zr", 0.4595, 0.2773, 0.7478], ["O", 0.4891, 0.9111, 0.547], ["O", 0.0776, 0.739, 0.8853], ["O", 0.1492, 0.729, 0.2974], ["Zr", 0.4013, 0.0201, 0.5671], ["O", 0.4642, 0.1124, 0.7278], ["O", 0.962, 0.3617, 0.4509], ["O", 0.8689, 0.5665, 0.2448], ["Zr", 0.0395, 0.6534, 0.7276], ["Zr", 0.8412, 0.4264, 0.4033], ["O", 0.5086, 0.4638, 0.7516], ["O", 0.8256, 0.5607, 0.8571], ["O", 0.6008, 0.3117, 0.7999], ["O", 0.4388, 0.4799, 0.4615], ["O", 0.2748, 0.9089, 0.5068], ["Zr", 0.6741, 0.289, 0.5258], ["O", 0.9786, 0.823, 0.5371], ["O", 0.1588, 0.336, 0.656], ["O", 0.7007, 0.0642, 0.7079], ["Zr", 0.0112, 0.4777, 0.5198], ["Zr", 0.9453, 0.2995, 0.6347], ["Zr", 0.5543, 0.6555, 0.507], ["O", 0.3681, 0.2357, 0.4365], ["O", 0.7207, 0.6864, 0.7719], ["O", 0.68, 0.0074, 0.8147], ["Zr", 0.4461, 0.7935, 0.6254], ["O", 0.3368, 0.2502, 0.6765], ["O", 0.1198, 0.1421, 0.5689], ["O", 0.7208, 0.1568, 0.4912], ["O", 0.1573, 0.9416, 0.3886], ["O", 0.1982, 0.789, 0.6877], ["O", 0.3488, 0.3817, 0.5621], ["O", 0.7108, 0.6845, 0.5476], ["O", 0.9167, 0.791, 0.3281], ["Zr", 0.2752, 0.4775, 0.6071], ["O", 0.4443, 0.0811, 0.3647], ["O", 0.8728, 0.6151, 0.588], ["Zr", 0.8046, 0.0007, 0.6667], ["O", 0.4999, 0.1338, 0.4983], ["O", 0.9451, 0.1934, 0.7008], ["O", 0.4052, 0.8262, 0.7684], ["O", 0.8684, 0.0661, 0.4942], ["O", 0.1359, 0.0554, 0.8754], ["Zr", 0.7788, 0.4126, 0.8011], ["Zr", 0.5322, 0.4123, 0.4126], ["O", 0.03, 0.7905, 0.7693], ["O", 0.0601, 0.663, 0.5251], ["Zr", 0.7206, 0.6806, 0.8551], ["O", 0.7669, 0.2486, 0.383], ["O", 0.5897, 0.3246, 0.6742], ["O", 0.8609, 0.981, 0.7482], ["O", 0.9493, 0.918, 0.44], ["Zr", 0.3926, 0.4561, 0.8226], ["O", 0.1437, 0.6039, 0.7692], ["Zr", 0.1012, 0.8898, 0.8426], ["O", 0.007, 0.5723, 0.6502], ["Zr", 0.8307, 0.7557, 0.6155], ["O", 0.8433, 0.2972, 0.7995], ["O", 0.9705, 0.7819, 0.6677], ["O", 0.0111, 0.5453, 0.3638], ["O", 0.8529, 0.372, 0.5752], ["O", 0.6936, 0.5743, 0.6552], ["O", 0.7001, 0.8064, 0.3761], ["O", 0.4469, 0.9577, 0.6524], ["O", 0.3066, 0.2607, 0.7875], ["O", 0.5867, 0.5454, 0.3554], ["O", 0.9091, 0.8415, 0.834], ["O", 0.5035, 0.729, 0.697], ["Zr", 0.7905, 0.4683, 0.6453], ["O", 0.2171, 0.9498, 0.6107], ["Zr", 0.8466, 0.1354, 0.7845], ["Zr", 0.9649, 0.6524, 0.3119], ["O", 0.6511, 0.7875, 0.8723], ["O", 0.177, 0.3002, 0.4664], ["Zr", 0.8386, 0.6324, 0.5058], ["O", 0.4265, 0.6828, 0.4491], ["O", 0.6429, 0.8425, 0.49], ["O", 0.9596, 0.1205, 0.3732], ["O", 0.8344, 0.1332, 0.6006], ["O", 0.4364, 0.657, 0.5645], ["O", 0.8358, 0.4659, 0.4867], ["O", 0.2069, 0.7505, 0.4281], ["Zr", 0.5674, 0.106, 0.4227], ["Zr", 0.3114, 0.6257, 0.7437], ["O", 0.5999, 0.1549, 0.5921], ["O", 0.4498, 0.8782, 0.8885], ["Zr", 0.3274, 0.7713, 0.4957], ["Zr", 0.5655, 0.8396, 0.4043], ["Zr", 0.3378, 0.9241, 0.7343], ["O", 0.6345, 0.326, 0.4368], ["O", 0.2071, 0.5627, 0.4959], ["Zr", 0.1042, 0.1939, 0.8711], ["Zr", 0.891, 0.8353, 0.7474], ["O", 0.2657, 0.4458, 0.7559], ["Zr", 0.5872, 0.623, 0.7043], ["Zr", 0.271, 0.4818, 0.4433], ["O", 0.1593, 0.0414, 0.4884], ["Zr", 0.7527, 0.6792, 0.3798], ["O", 0.0859, 0.4173, 0.5788], ["Zr", 0.3093, 0.1243, 0.3694], ["H", 0.4573, 0.3603, 0.3072], ["H", 0.0315, 0.1882, 0.3545], ["H", 0.4338, 0.8428, 0.3131], ["H", 0.7799, 0.5119, 0.251], ["H", 0.8381, 0.0652, 0.8938], ["H", 0.1226, 0.694, 0.8797], ["H", 0.4163, 0.9322, 0.8795], ["H", 0.9128, 0.6144, 0.8697]]}, "definitions": "The barrier for holes is the channel's valence edge less the insulator's, and that for electrons is the insulator's conduction edge less the channel's. By our own rule, the glass's valence edge passes over one filled level for every 20 anions, which in oxides usually puts it 0.2 to 0.7 eV under the highest, and with nitrogen can put it further. Its conduction edge passes over up to as many empty levels that are spread over fewer than ten atoms.", "run_times": ["r²SCAN and HSE06 on the channel in our DFT code, 2 runs (3 to 12 atoms): 17 to 235 s each on 16 vCPUs (AMD EPYC, Intel Xeon).", "melt, quench and vibrations of the glass with PET-MAD, 6 runs (99 atoms): 888 to 1,535 s each on 4 vCPUs (AMD EPYC, Intel Xeon).", "r²SCAN relaxation of the glass in our DFT code, 6 runs (99 atoms): 70 to 394 s each on 16 vCPUs (AMD EPYC, Intel Xeon).", "levels of the glass in our DFT code, once with HSE06 and twice with dielectric-dependent PBE0, 6 runs (99 atoms): 195 to 486 s each on 16 vCPUs (AMD EPYC, Intel Xeon).", "melt and quench of the film with PET-MAD, 16 runs (147 atoms): 2,416 to 3,222 s each on 4 vCPUs (AMD EPYC).", "relaxation of the sheet on the film with PET-MAD and D3, 16 runs (183 atoms): 358 to 767 s each on 4 vCPUs (AMD EPYC).", "r²SCAN+rVV10 relaxation of the stack in our DFT code, 16 runs (183 atoms): 97 to 179 s each on 16 vCPUs (AMD EPYC)."]}